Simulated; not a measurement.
{"formula": "Ca3Pd3Tl2Pb", "space_group": "Amm2", "property": "relaxed structure and formation energy", "method": {"name": "r²SCAN", "program": "our DFT code", "known_error": "On alloys and other crystals with few anions or none in our tests, it missed measured formation enthalpies by 0.05 eV per atom and volumes by 1.5% on average. Its competing phases and elements may have used any of our builds. Put on one zero, their energies agreed within 0.13 meV per atom in nine of ten, but about one magnetic run in fifty ended in another state."}, "notes": ["A learned potential took the relaxation's first steps, and DFT finished it. No distortion of lower symmetry was looked for, except any that an order of spins or orbitals brings, so the crystal may be unstable against one.", "The values with spin–orbit coupling rest on a further run, with no atom moved. All the others leave it out. In our tests on six compounds, our DFT code and VASP differed by 0.01 eV per atom on average in the coupling's effect on the formation energy.", "The hull is built from a list of measured and predicted phases of these elements, in the same method. Most of those were relaxed by a learned potential and then loosely by DFT, which in a few left the potential's cell as it was.", "In our tests the cohesive energies of 22 transition metals missed by 0.4 eV per atom on average, and a compound carries its elements' errors in proportion.", "Without spin–orbit coupling, which lowers free atoms of Tl, Pb, Bi and Po, the cohesive energy is too high.", "The states at the Fermi level are averaged over about 0.1 eV.", "A label such as Ca1 counts that element's sites, in the structure's order.", "Our list of phases has no other structure of this formula, so none was compared."], "structure": {"cell": {"a": 3.988, "b": 13.488, "c": 7.755}, "sites": [["Ca", "2a", 0, 0, 0], ["Ca", "4d", 0, 0.2019, 0.3983], ["Pd", "2a", 0, 0, 0.6], ["Pd", "4e", 0.5, 0.165, 0.1017], ["Tl", "4e", 0.5, 0.1337, 0.7311], ["Pb", "2b", 0.5, 0, 0.3389]], "relaxed_in": "r²SCAN", "before_relaxation": {"source": "a calculated one from the Open Quantum Materials Database", "space_group": "Amm2", "cell": {"a": 4.035, "b": 13.552, "c": 7.794}, "sites": [["Ca", "2a", 0, 0, 0], ["Ca", "4d", 0, 0.203, 0.3968], ["Pd", "2a", 0, 0, 0.5991], ["Pd", "4e", 0.5, 0.1649, 0.1013], ["Tl", "4e", 0.5, 0.1329, 0.729], ["Pb", "2b", 0.5, 0, 0.3384]]}}, "values": {"formation_energy_eV_per_atom": -0.639, "energy_above_hull_meV_per_atom": 3, "cohesive_energy_eV_per_atom": 3.48, "band_gap_eV": 0.0, "states_at_fermi_level_per_eV_per_atom": 0.41, "unenhanced_sommerfeld_coefficient_mJ_per_K2_per_mol_of_atoms": 0.97, "density_g_per_cm3": 8.4, "volume_Å3_per_atom": 23.17, "magnetic_order": "none", "formation_energy_with_spin_orbit_eV_per_atom": -0.655, "band_gap_with_spin_orbit_eV": 0.0, "states_at_fermi_level_with_spin_orbit_per_eV_per_atom": 0.42, "dimensions_of_bonding": 3, "is_polar": true, "nearest_neighbours_Å": {"Pd–Pb": 2.84, "Pd–Tl": 2.87, "Ca–Pd": 3.08}, "neighbours": {"Ca1": "5 Pd (4 at 3.09 and 1 at 3.10 Å), 2 Pb at 3.30 Å and 4 Tl at 3.40 Å", "Ca2": "5 Pd (2 at 3.08, 2 at 3.11 and 1 at 3.14 Å), 4 Tl (2 at 3.25 and 2 at 3.39 Å) and 2 Pb at 3.41 Å", "Pd1": "2 Pb at 2.84 Å, 4 Tl at 2.87 Å and 3 Ca (1 at 3.10 and 2 at 3.14 Å)", "Pd2": "1 Pb at 2.89 Å, 2 Tl at 2.89 and 2.90 Å and 6 Ca (2 at 3.08, 2 at 3.09 and 2 at 3.11 Å)", "Tl": "4 Pd (2 at 2.87, 1 at 2.89 and 1 at 2.90 Å) and 6 Ca (2 at 3.25, 2 at 3.39 and 2 at 3.40 Å)", "Pb": "4 Pd (2 at 2.84 and 2 at 2.89 Å) and 6 Ca (2 at 3.30 and 4 at 3.41 Å)"}, "shortest_distances_of_other_pairs_Å": {"Tl–Pb": 3.54, "Tl–Tl": 3.61, "Ca–Ca": 3.99, "Pd–Pd": 3.99, "Pb–Pb": 3.99}, "lowest_mixture_of_other_formulas": [{"formula": "CaPdTl", "space_group": "P-62m", "share_of_atoms": 0.667, "formation_energy_eV_per_atom": -0.615, "structure_is_from": "OQMD"}, {"formula": "CaPdPb", "space_group": "Pnma", "share_of_atoms": 0.333, "formation_energy_eV_per_atom": -0.697, "structure_is_from": "the Materials Project"}], "energy_above_that_mixture_meV_per_atom": 3}, "notes_on_the_results": {"notes": ["The formation energy is relative to fcc Ca, fcc Pd (ferromagnetic in r²SCAN, unlike the real metal; the moments lower that metal by about 10 meV per Pd atom), hcp Tl and fcc Pb.", "No lower state came from starting with parallel spins."]}, "run_times": {"relaxation_and_ground_state": ["The learned potential PET-MAD, first guess at the structure, which DFT may not use (9 atoms): 9 s on 4 vCPUs (Intel Xeon).", "Our DFT code, r²SCAN single point, 5 runs (9 atoms): from 16 s (168 k-points, light settings) to 49 s (168 k-points, spin-polarised, light settings) on 4 vCPUs (Intel Xeon), summing to 2.9 min.", "Our DFT code, r²SCAN relaxation, 2 runs (9 atoms): 28 s (180 k-points, 5 steps) and 35 s (480 k-points, 4 steps) on 16 vCPUs (Intel Xeon).", "Our DFT code, r²SCAN single point with band energies (9 atoms, 210 k-points, bands at 197 k-points): 30 s on 16 vCPUs (Intel Xeon).", "Our DFT code, r²SCAN single point with density of states (9 atoms, 96 k-points, 768-point k-mesh for the density of states): 24 s on 16 vCPUs (Intel Xeon).", "Our DFT code, r²SCAN+SOC single point with density of states (9 atoms, 96 k-points, 768-point k-mesh for the density of states): 75 s on 16 vCPUs (Intel Xeon).", "Together these used 64 vCPU-minutes."]}}